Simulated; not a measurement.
{"material": "amorphous Ge₂₀Te₅₈Se₂₂", "nominal_atomic_percent": {"Ge": 20.0, "Se": 22.0, "Te": 58.0}, "how_its_cells_were_made": "A learned potential (a NEP) cooled 6 melts of about 100 atoms (starting temperature 1200 K) at 0.7 K/ps, under 0.3 GPa, and another, PET-MAD, annealed them. VASP, in r²SCAN+rVV10 without spin, then relaxed each glass's atoms and volume at 0 K. The melts were cooled under a load, which was chosen to bring six trial glasses near their measured densities. So fast a quench leaves more disorder than a real glass has, and the composition may really crystallise or unmix.", "cell": "Number 6 of 6. One cell's values scatter about the glass's.", "atoms_in_the_cell": {"Ge": 20, "Se": 22, "Te": 58}, "structure": {"method": "A learned potential's quench, last relaxed in r²SCAN+rVV10 by our DFT code.", "cubic_cell_side_angstrom": 14.99, "positions_angstrom": {"Ge": [[3.45, 3.98, 4.08], [4.3, 11.6, 10.54], [7.26, 2.72, 2.92], [12.15, 13.95, 11.35], [8.54, 13.89, 12.82], [11.35, 14.8, 7.96], [13.38, 8.32, 12.61], [2.15, 4.68, 11.06], [1.76, 1.48, 5.85], [14.56, 4.75, 13.0], [13.16, 5.22, 4.93], [3.36, 10.42, 2.48], [0.79, 7.67, 3.29], [1.51, 6.9, 5.56], [5.95, 0.12, 10.78], [11.49, 2.51, 10.49], [2.83, 1.43, 9.28], [0.16, 1.95, 3.97], [0.36, 14.04, 8.12], [9.19, 5.32, 4.74]], "Se": [[1.91, 14.15, 6.31], [13.54, 0.25, 7.07], [1.65, 8.82, 7.0], [1.47, 14.67, 10.12], [10.84, 13.64, 13.33], [12.83, 6.2, 13.63], [10.2, 1.77, 8.6], [3.46, 2.7, 11.21], [11.2, 12.93, 9.43], [2.03, 11.11, 11.15], [3.93, 10.43, 0.18], [13.29, 0.98, 10.83], [1.8, 5.6, 13.28], [1.56, 2.8, 7.83], [6.51, 0.45, 3.02], [8.16, 14.24, 10.52], [3.95, 1.82, 4.95], [14.79, 5.58, 6.61], [3.46, 5.56, 5.88], [14.86, 4.02, 10.72], [14.06, 12.68, 12.0], [4.52, 13.6, 11.92]], "Te": [[8.92, 11.81, 0.97], [14.93, 11.56, 8.58], [0.29, 9.33, 14.14], [7.64, 13.24, 7.01], [9.06, 4.86, 12.92], [4.22, 12.67, 3.51], [4.42, 11.91, 7.89], [7.26, 11.82, 13.78], [4.26, 9.2, 7.31], [5.41, 4.53, 2.4], [3.79, 14.18, 1.19], [7.98, 10.38, 10.3], [11.71, 8.57, 9.15], [9.11, 10.52, 6.43], [12.81, 8.97, 6.6], [12.7, 2.71, 4.4], [9.26, 5.17, 10.17], [5.35, 3.58, 14.33], [11.08, 5.68, 6.45], [10.61, 9.09, 0.14], [9.73, 5.74, 2.22], [5.86, 6.03, 9.66], [7.07, 6.7, 5.45], [1.05, 1.08, 13.78], [4.36, 8.25, 3.48], [14.37, 8.22, 10.2], [11.51, 11.98, 3.32], [2.19, 12.34, 14.86], [14.16, 2.85, 14.7], [5.13, 0.52, 8.34], [3.12, 6.54, 9.48], [5.03, 6.23, 13.71], [12.76, 10.48, 1.32], [11.05, 9.5, 12.42], [14.35, 13.94, 14.24], [12.02, 5.01, 9.95], [10.31, 8.89, 4.31], [14.96, 14.64, 2.7], [12.19, 14.6, 2.5], [1.32, 3.83, 2.6], [2.75, 6.93, 1.67], [2.02, 8.68, 12.07], [7.48, 7.44, 13.54], [0.84, 10.31, 3.19], [7.72, 8.62, 8.07], [7.13, 11.23, 4.58], [9.94, 14.23, 5.81], [5.66, 9.55, 11.45], [6.58, 4.57, 7.44], [7.5, 0.84, 14.3], [13.37, 6.78, 2.84], [6.71, 2.39, 11.99], [9.15, 3.21, 1.15], [8.52, 2.86, 5.16], [8.66, 14.51, 1.8], [10.49, 2.34, 12.82], [7.8, 8.8, 3.07], [13.25, 11.66, 6.35]]}}, "density": {"method": "The volume that VASP's r²SCAN+rVV10 gave after the learned potential's quench.", "known_error": "It was about 4% under the measured density in 32 chalcogenide glasses and films.", "g_per_cm3": 5.22}, "thermal_conductivity": {"method": "Calculated by the harmonic theory of Allen and Feldman, in r²SCAN+rVV10 without spin, by our plane-wave PAW DFT code. That relaxed the cell's atoms again at its volume, to 0.003 eV/Å, and found its force constants by perturbation theory, at 300 eV and Γ. They were interpolated to 4×4×4 wavevectors, with the long-ranged forces of the Born charges. A mode's diffusivity sums its couplings to the others by the heat flux, and we gave that sum's delta function a Gaussian's standard deviation of 0.3 meV, which is four spacings of the lower half of the modes. The modes have Bose–Einstein statistics, and the structure is frozen at every temperature. Anharmonicity, the long free paths of sound waves, any electrons' heat and a film's interfaces are left out.", "known_error": "It usually reads low, and it failed its check on changes. For about 35 chalcogenide glasses and films at room temperature, it gave a median of about 0.75 of the measured value, and 0.6 to 1.15 for eight in ten. Most bulk selenides read about 0.7, as did Ge₂Sb₂Te₅, the best-measured film, while one laboratory's films and two Te-rich glasses mostly read high. It followed the changes among bulk Ge–Ga–Se glasses, but among like tellurides it did worse than assuming none. Other temperatures are unchecked, and many such glasses soften or crystallise below 600 K.", "at_300_k_w_per_m_k": 0.126, "along_x_y_and_z_at_300_k_w_per_m_k": [0.136, 0.133, 0.109], "by_temperature_w_per_m_k": {"100 K": 0.119, "150 K": 0.123, "200 K": 0.125, "250 K": 0.126, "300 K": 0.126, "400 K": 0.127, "500 K": 0.127, "600 K": 0.127}}, "dielectric_response": {"method": "Perturbation theory in r²SCAN+rVV10 by our DFT code, on one shifted k-point, with the ions' part from the harmonic modes at Γ. One soft mode can dominate that part in a cell.", "known_error": "These weren't checked against measurements, and defect levels in a quenched cell's gap can inflate them. In 99 chalcogenide cells the electronic constant was a median 6% above that of a method in VASP, and the static one 9%. In this cell, the program warned that the k-points may be too few for this response.", "electronic_dielectric_constant": 12.9, "static_dielectric_constant": 20.6, "mean_born_charges_e": {"Ge": 2.4, "Se": -1.66, "Te": -0.2}}, "run_times": ["r²SCAN+rVV10 relaxation, perturbation theory with a field and Allen–Feldman sums in our DFT code (100 atoms): 3,321 s on 16 vCPUs (AMD EPYC)."]}